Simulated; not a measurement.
{"formula": "ScCo", "space_group": "Pm-3m", "property": "magnetic moments under pressure", "method": {"name": "r²SCAN, from cells of slightly less and more volume with the shape and atoms relaxed, at 0 K", "program": "dft", "known_error": "In our tests of r²SCAN on three strongly magnetic metals, the net moment's fall with pressure was within 12% of the measured one in two of them, but three times too small in YFe₂, and in 29 crystals whose d ln m/d ln V was 1 or more, another meta-GGA found no magnetic order in half, and typically differed by a factor of two in the rest."}, "notes": ["The remaining notes are on the crystal's structure and ground state.", "r²SCAN can give a metal moments that are too large, or that the real one lacks, and can choose the wrong order."], "caution": "The crystal's structure or ground state is in some doubt; see the notes after the results.", "values": {"log_moment_slope_with_log_volume": 1.86, "hydrostatic_bulk_modulus_GPa": 101}, "structure": {"cell": {"a": 3.138}, "sites": [["Sc", "1a", 0, 0, 0], ["Co", "1b", 0.5, 0.5, 0.5]], "relaxed_in": "r²SCAN", "starting_structure": "a measured one from the Crystallography Open Database"}, "ground_state": {"method": "r²SCAN", "program": "dft", "energy_above_hull_meV_per_atom": 0, "magnetic_order": "antiferromagnetic"}, "notes_on_the_results": {"notes": ["With 2% less and more volume (steps of 0.02 in ln V), and the shape and atoms relaxed, in the same magnetic order, the pressure changes by +2.10 and −1.93 GPa, which is a bulk modulus of 101 GPa.", "The integral of the spin density's size, which is 0.81 μB per atom, changes by −3.74% when squeezed and by +3.69% when stretched, so d ln m/d ln V is 1.86.", "The remaining notes are on the crystal's structure and ground state.", "In its magnetic order, a distortion strains the crystal by up to 1.5%, which is averaged out in the structure that is given."]}, "run_times": {"this_property": ["r²SCAN relaxation in a fixed cell, 5 runs (4 atoms, 3,388 k-points, spin-polarised, 1 step): 13 to 34 s each on 16 vCPUs, summing to 1.9 min."]}}